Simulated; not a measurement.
{"formula": "Mg4HfPd15", "space_group": "P4/mmm", "property": "optical response and colour of a metal", "method": {"name": "r²SCAN", "program": "dft", "known_error": "In our tests on 21 metals, its reflectance near 633 nm missed the measured one by 4 percentage points in the median, but by 19 to 28 in copper, TiN and AuAl₂, and in an earlier test by 38 in VN."}, "notes": ["The spectrum is that of independent particles, without local fields or spin–orbit coupling. The free electrons' damping isn't calculated, but taken as 0.1 eV. The transitions between bands are smeared by 0.1 eV, and their lifetimes, which would smooth peaks and dips, are left out.", "A reflectance is a flat surface's at normal incidence, and the colour is that of its mirror reflection in daylight. They and ε are means over polarisations. The film is free-standing and has that mean ε, and the sunlight is AM1.5G. The sphere is far smaller than the wavelength, and a value for a range is a mean over photon energy. The dip is the lowest clear local minimum from 390 to 750 nm, and its place is only rough.", "The lowest plasmon is taken as the first energy at which ε₁ rises through zero with an ε₂ under 2, or under 5 if that zero is sharp."], "structure": {"cell": {"a": 3.955, "c": 19.613}, "sites": [["Mg", "2g", 0, 0, 0.2022], ["Mg", "2g", 0, 0, 0.4001], ["Hf", "1a", 0, 0, 0], ["Pd", "1c", 0.5, 0.5, 0], ["Pd", "2e", 0, 0.5, 0.5], ["Pd", "2h", 0.5, 0.5, 0.2015], ["Pd", "2h", 0.5, 0.5, 0.4012], ["Pd", "4i", 0, 0.5, 0.1005], ["Pd", "4i", 0, 0.5, 0.3014]], "relaxed_in": "r²SCAN", "starting_structure": "a calculated one from the Alexandria database"}, "values": {"unscreened_plasma_energy_of_free_electrons_eV": 4.46, "least_unscreened_plasma_energy_over_polarisations_eV": 3.99, "polarisation_of_plasmon_and_onset": "across c", "lowest_plasmon_eV": null, "interband_onset_eV": null, "reflectance_percent": {"450 nm": 62, "550 nm": 56, "633 nm": 52, "650 nm": 51}, "permittivity_at_633_nm": {"ε1": 2.2, "ε2": 20}, "dip_in_reflectance": {"wavelength_nm": 670, "reflectance_percent": 51}, "interband_ε2": {"0.5 eV": 103, "0.75 eV": 46, "1 eV": 24, "1.25 eV": 16, "1.5 eV": 16, "2 eV": 20, "3 eV": 11, "5 eV": 5.8}, "colour_CIELAB": {"L*": 79, "a*": 0, "b*": -5, "C*": 5}, "sunlight_absorbed_by_an_opaque_piece_percent": 37, "daylight_through_a_10_nm_film_percent": 21, "width_of_hyperbolic_range_eV": 0.0, "absorption_of_a_small_sphere_in_water_um2_per_um3": {"400 to 700 nm": 15, "700 to 1350 nm": 6.8}, "mean_interband_ε2_from_800_to_2500_nm": 35}, "ground_state": {"method": "r²SCAN", "program": "dft", "energy_above_hull_meV_per_atom": 9, "magnetic_order": "none"}, "notes_on_the_results": {"notes": ["The free electrons' plasma energy is 4.46 eV (4.7 across c and 4.0 along c). The plasmon is given for light polarised across c, where the crystal conducts best. That polarisation's ε₁ first rises through zero at 1.73 eV, but with an ε₂ of 17 that is too damped to count as a plasmon. That polarisation has no plasmon up to 24 eV.", "Up to 8 eV, the mean ε₂ of the transitions between bands has a local peak of 21 at 2.2 eV. For light polarised across c, the ε₂ of the transitions between bands is already over 1 at 0.3 eV, the lowest energy that is looked at, so no onset is given.", "The absorption of a small sphere of it in water has no strong, clear peak between 0.5 and 5 eV, but rises to 91 μm² per μm³ by 5 eV. The sphere's plasmon needs ε₁ near −3.5 and a small ε₂.", "From 7.81 eV to 8 eV, the highest that is looked at, ε₁ is negative for one polarisation and positive for another, and that is the widest of several such stretches. But to count as hyperbolic it has to be larger in size than ε₂ in both, and no such range is 0.05 eV wide. Within that stretch it comes nearest at 7.96 eV, where ε is 0.16 + 2.3i across c and −0.32 + 2.4i along c."]}, "run_times": {"this_property": ["r²SCAN single point with independent-particle optics (20 atoms, 256 k-points, 128-point k-mesh for the optics, 344 bands, k·p interpolation between the k-points): 15 min on 4 vCPUs (Intel Xeon)."]}}